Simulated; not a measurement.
{"fragment": "CH3CCH2", "formula": "C3H5", "face": "HfN(100)", "about": "Part of a network of reactions for the thermal atomic layer deposition of HfN on itself. The slab was cut from the crystal at rev-vdW-DF2's lattice (a = 4.529 Å), and is 6.9 Å thick, with its lowest 50% of atoms held and Hf and N outermost. In rev-vdW-DF2 it had the lowest surface energy of 6 endings with the film's own formula, of 6 low-index faces that aren't polar, each in its smallest cell. In rev-vdW-DF2's tests of this slab with Cl, CO and an adatom, a finer k-mesh than the energies' moved an energy of adsorption by up to 0.02 eV (1.1%), a wider cell (where the site was the same) by 0.01 eV (0.6%), and more held layers by 0.07 eV (3.0%), where the percentages are of those energies' mean size. Its low work function can bring the program's warning of density in the vacuum, but 7.5 Å more vacuum moved the energies of NH₃, NH₂ and Br by at most 0.001 eV (0.1% of their binding). Vibrations are taken on a rigid slab, so by the reduced mass the stretch of a bond to one of its N, other than H's, can be a quarter or more too low.", "method": "Plane-wave PAW DFT. rev-vdW-DF2 made the structures and vibrations, from starts that learned potentials proposed, and r²SCAN+rVV10, optB88-vdW and RPBE are single points on those structures. optB88-vdW is close kin to rev-vdW-DF2, so their agreement shows little, and RPBE has no dispersion, so it binds large fragments too weakly. A star marks what is adsorbed. Each fragment is alone in its cell on a clean face, where a film that grows is crowded and rough. Energies are electronic, with no zero-point energy unless they say so. The slab is Hf40N40, with its lowest 40 atoms held, in a cell of 1.03 nm² by 25 Å, with a dipole correction. Its k-mesh is 2×2 shifted for structures and 3×3 for energies, which are extrapolated from a Gaussian smearing of 0.2 eV. Each energy had a search for lower electronic states. rev-vdW-DF2's also tested for a magnet, and the other methods have spin only where it found one. Free molecules and solids were relaxed in rev-vdW-DF2 too, in cells and meshes of their own, and each method has one cutoff for them and the slab. Atoms count as bonded within 1.22 times the sum of their covalent radii plus 0.1 Å, and hollows of different stacking aren't told apart. Wavenumbers are with the slab held still, so by the reduced mass the stretch of a bond to one of its atoms is too low, by up to about half where that atom is much the lighter.", "search": "The learned potential PET-MAD relaxed 112 starts, which were made by docking it at random sites. It then tried 64 changes to the lowest. Another learned potential relaxed 144 more starts. DFT relaxed 5 of the proposed structures.", "known_errors": ["Against 9 binding energies of H, O and small molecules on Ru, Rh and Ir, derived from measurements, the mean absolute error was 0.33 eV (29% of the mean size) in rev-vdW-DF2, 0.49 (43%) in r²SCAN+rVV10, 0.33 (29%) in optB88-vdW and 0.29 (25%) in RPBE. In rev-vdW-DF2, all of them were too strong. RPBE's error is mostly that of NH₃ and two alkanes, which it binds too weakly or not at all. In rev-vdW-DF2, 7 differences between them of over 0.2 eV (0.61 on average) were 25% off, and 100% had the right sign. So rev-vdW-DF2 missed our pass mark (0.2 eV and 25%, with differences under 50% off and 85% right in sign). Trends between faces are barely tested. No measured case had a halogen, a precursor or a large ligand, or was on Mo or a compound.", "A random 75 early fragments were searched again, about three times as hard and from another seed. In rev-vdW-DF2 that found a state over 0.1 eV lower (3% of a mean formation energy) in 6 of them, by at most 0.8 eV. The larger ones among them had had about 50 to 65 starts on PET-MAD, where later ones have 112."], "formation_energy_eV": {"reaction": "3 CH4(g) → CH3CCH2* + 3.5 H2(g)", "rev-vdW-DF2": 2.44, "r²SCAN+rVV10": 2.52, "optB88-vdW": 2.27, "RPBE": 3.35, "range": "1.08 eV, 41% of their mean size (0.25 eV without RPBE)", "signs": "agree"}, "in_rev-vdW-DF2": {"bonded": "C to 1 Hf (×2)", "bonds_to_the_slab_Å": {"C1–Hf(s)": [2.71], "C4–Hf(s)": [2.37]}, "own_bonds_Å": {"C1–H2": 1.1, "C1–H3": 1.1, "C1–C4": 1.37, "C4–C5": 1.51, "C5–H6": 1.11, "C5–H7": 1.1, "C5–H8": 1.11}, "bader_charge_e": -0.72, "bader_charges_e": {"C1": -0.25, "H2": -0.01, "H3": -0.03, "C4": -0.37, "C5": 0.01, "H6": -0.08, "H7": 0.01, "H8": -0.01}, "work_function_eV": {"clean": 2.87, "with_it": 3.01}, "d_band_centre_of_the_bonded_atoms_when_clean_eV": 1.44, "largest_move_of_a_slab_atom_Å": 0.18, "wavenumbers_cm-1": "52 93 117 142 219 278 391 488 675 814 887 961 970 1117 1317 1319 1393 1404 1473 2817 2898 2942 2963 3006", "poses_and_their_eV_above_it_on_the_structures_mesh": [["C to 1 Hf (×2)", 0.0], ["C to 1 Hf", 0.05]], "structure_Å": "C1 0.00 0.00 2.51; H2 0.46 0.53 3.36; H3 0.55 -0.89 2.17; C4 -1.29 0.24 2.11; C5 -2.01 1.31 2.90; H6 -2.53 2.05 2.26; H7 -2.80 0.84 3.50; H8 -1.36 1.89 3.58; Hf(s) 0.69 0.65 -0.03; Hf(s) -2.27 -0.36 0.04"}, "run_times": ["a search for a fragment's poses with the learned potential PET-MAD (88 atoms): 314 s on 16 vCPUs (Intel Xeon).", "relaxations with a learned potential, and not DFT (88 atoms): 20 s on one shared H100.", "rev-vdW-DF2 relaxation of a slab, 6 runs (80 to 88 atoms): 41 to 555 s each on 16 vCPUs (AMD EPYC, Intel Xeon).", "rev-vdW-DF2 single point on a slab, with a search for lower electronic states, 4 runs (80 to 88 atoms): 50 to 641 s each on 16 vCPUs (AMD EPYC, Intel Xeon).", "r²SCAN+rVV10 single point on a slab, with a search for lower electronic states, 2 runs (80 to 88 atoms): 185 to 695 s each on 16 vCPUs (AMD EPYC, Intel Xeon).", "optB88-vdW single point on a slab, with a search for lower electronic states, 2 runs (80 to 88 atoms): 68 to 111 s each on 16 vCPUs (AMD EPYC, Intel Xeon).", "RPBE single point on a slab, with a search for lower electronic states, 2 runs (80 to 88 atoms): 60 to 96 s each on 16 vCPUs (AMD EPYC).", "rev-vdW-DF2 force constants of an adsorbate by finite differences in the DFT code, 2 runs (88 atoms): 477 to 831 s each on 16 vCPUs (AMD EPYC, Intel Xeon)."]}